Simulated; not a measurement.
{"formula": "La2SeS2", "space_group": "P-3m1", "property": "band gap under pressure", "method": {"name": "r²SCAN+rVV10, from cells of slightly less and more volume with the shape and atoms relaxed, at 0 K", "program": "dft", "known_error": "In our tests of r²SCAN on nine mostly stiff crystals without moments, the gap's dE/d ln V was on average 1.0 eV from the measured one and its dE/dP 7 meV per GPa, though a soft crystal's error per GPa can be many times that."}, "notes": ["The remaining notes are on the crystal's structure and ground state.", "The gap in r²SCAN+rVV10 is typically 20 to 30% too narrow, by our tests."], "caution": "Some of these results are doubtful; see the notes after them.", "structure": {"cell": {"a": 4.666, "c": 7.375}, "sites": [["La", "2d", "1/3", "2/3", 0.2494], ["Se", "1a", 0, 0, 0], ["S", "2d", "1/3", "2/3", 0.6429]], "relaxed_in": "r²SCAN+rVV10", "starting_structure": "a calculated one, made by putting other elements into a structure from the Materials Project or the Crystallography Open Database and relaxing it with the learned potential PET-OMat"}, "values": {"gap_slope_with_pressure_meV_per_GPa": 5.1, "gap_slope_with_log_volume_eV": -0.31, "least_direct_gap_slope_with_log_volume_eV": 1.86, "hydrostatic_bulk_modulus_GPa": 60.4}, "ground_state": {"method": "r²SCAN+rVV10", "program": "dft", "energy_above_hull_meV_per_atom": 34, "band_gap_eV": 2.43, "magnetic_order": "none"}, "notes_on_the_results": {"notes": ["With 2% less and more volume (steps of 0.02 in ln V), and the shape and atoms relaxed, the pressure changes by +1.25 and −1.17 GPa, which is a bulk modulus of 60.4 GPa. Each 1% of volume changes a by 0.21% and c by 0.57%.", "The r²SCAN+rVV10 gap changes by +6 meV when squeezed and by −7 meV when stretched, so dE/d ln V is −0.31 eV and dE/dP is 5.1 meV per GPa.", "The least direct gap changes by −39 meV when squeezed and by +35 meV when stretched, so its dE/d ln V is 1.86 eV and its dE/dP is −30.8 meV per GPa.", "A slope of under 1 eV in the volume is within the method's error, so even its sign is unsure.", "The remaining notes are on the crystal's structure and ground state.", "The crystal lies 34 meV per atom above another structure of this formula, one from our own calculations in space group Pnma."]}, "run_times": {"this_property": ["r²SCAN+rVV10 relaxation in a fixed cell, 5 runs (5 atoms, 320 k-points): from 10 s (1 step) to 22 s (4 steps) on 4 vCPUs (AMD EPYC), summing to 73 s.", "r²SCAN+rVV10 single point with band energies, 3 runs (5 atoms): from 8 s (100 k-points, bands at 48 k-points) to 9 s (75 k-points, bands at 26 k-points) on 4 vCPUs (AMD EPYC), summing to 25 s.", "Together these used 6.5 vCPU-minutes."]}}